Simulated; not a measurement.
{"property": "core-level binding energies and their shifts (XPS)", "surface": "bare C54-TiSi₂(001)", "species": "H2 (hydrogen), adsorbed whole. 2 of its H are each bonded to 1 Ti of the surface.", "structure_from": "r²SCAN+rVV10 in our DFT code relaxed it, after a search with a learned potential. It's the lowest structure found in which the adsorbate stays whole, and its reactions, which may lead lower, weren't searched for. In that functional it lies at -0.43 eV from the clean slab and the free adsorbate.", "series": ["Core levels after adsorption of light diatomic gases on bare C54-TiSi₂(001), changing the molecule", "Core levels after adsorption of H2 on bare silicides and aluminides, changing the compound"], "slab": "The slab was cut from the bulk crystal, with 4 atomic layers. The lowest 2 are held at the bulk's places. Here its cell has 32 Ti, 64 Si and 2 H in all, on 1.57 nm², which makes 0.64 of the added species per nm². This four-layer slab takes a slight (2×1) distortion, which is calculated and not a measured one. The clean face is metastable, as a rearranged form of a slab of 96 atoms lies about 1.1 eV lower in r²SCAN+rVV10.", "definition": "A binding energy is the energy that takes one electron out of that atom's core shell, with the other electrons relaxed and the nuclei held, as in the main line of an X-ray photoelectron spectrum (XPS). It counts from the Fermi level. For a shift from a gas, the clean face's work function is added. A shift is this line less the other, so that a positive one is a higher binding energy. Its initial-state part is the change in the depth of the shell's Kohn–Sham level without a hole, and its final-state part is the rest, which is negative where the hole is better screened. Satellites, multiplets and vibrations are left out.", "method": "Plane-wave PAW DFT in VASP 6.6.1, in r²SCAN, RPBE and PBEsol, all on that one structure, with a cutoff of 450 eV, real-space projectors, Gaussian smearing of 0.15 eV, a Γ-centred 3×3 mesh, and the Coulomb kernel cut off across the vacuum. The PAW files are Ti_sv, Si_GW and H. Each energy is the difference of two self-consistent total energies, with and without the hole (ΔSCF). The hole is spherical and has no spin, and the rest of the core is frozen. The runs have no spin. The electron goes to the Fermi level. Our own classical correction, for a charge and its mirror image with the calculated dipole, takes out the repulsion of the hole's periodic images. Charges are Bader's, from critic2, and count the hole's own. They're only a rough guide to a shift, since a hole makes its atom's basin swell, and the border between two atoms of one element moves easily. So a species' gain of Bader electrons overstates what the hole draws from the slab, most of all where its atom is bonded to the surface. A bond here is a distance within about 0.4 Å of the sum of two covalent radii.", "scale": "The calculation gives only differences, so each functional is made to match one measured line of each element, which no shift depends on: Ti 2p3/2 at 453.8 eV from the Fermi level in titanium (as given by the X-Ray Data Booklet); Si 2p3/2 at 107.1 eV in SiH4 gas (our estimate from the 107.3 eV that Ozaki et al., 2016 give for Si 2p, which we take for the doublet's centre).", "known_errors": "Our lab check was on faces of metals, clean and with atoms or small molecules. r²SCAN missed 19 measured shifts of the substrate's own top atoms by 0.07 eV on average, or 20% of their mean size (RPBE by 0.06 eV and PBEsol by 0.06 eV), and by 0.1 at most, and had the right sign in 15 of the 15 of 0.2 eV or more. It missed 34 binding energies by 0.20 eV on average, or 0.05% (RPBE by 0.26 eV and PBEsol by 0.27 eV), and by 0.7 at most. In a change of those from one species or surface to another it missed by 0.29 eV, or 23% of the changes' mean size. That met our own marks. It had no case like this one, with such a species on this sort of substrate, so these values' errors may be larger. The scale of Ti is set in a metallic crystal, and carries over to other materials less well. On such scales r²SCAN's binding energies of gases were off from measurements by -0.1 to +0.1 eV for Sn, -1.2 to -0.3 eV for Ti, -1.1 to -0.3 eV for Cr, +0.3 to +0.4 eV for Fe and +0.2 to +0.9 eV for Co (at most 0.3%), and no other element was tested. A distance between such a line and another element's has that error too, and shifts between like compounds should be surer. On the molecules by which we chose the PAW files, r²SCAN's shifts differed on average from those of all-electron PySCF, whose whole core relaxes, by 0.09 eV for Ti (3%; 3 molecules; 0.10 eV in the final-state part alone) and 0.18 eV for Si (7%; 6 molecules; 0.11 eV in the final-state part alone). In tests on Al, Cu or Ru, a line moved by 0.02 eV on average and 0.07 at most with the holes twice as far apart, at the same coverage (6 holes, in PBEsol); by 0.01 eV on average and 0.02 at most with a finer k-mesh (6 holes, in PBEsol); by 0.04 eV on average and 0.14 at most with a cutoff of 600 eV and exact projectors (6 holes, in r²SCAN). At the top of a tall species the holes' distance moved one by 0.11 eV. No thicker slab of a metal was tested. No shift of a surface species from a free molecule was checked against measurements, and such a one also has the error of the face's vacuum level. The lines are for this coverage, and include the field of the species in the other cells. In three PBEsol tests outside metals, a quarter of the coverage moved a line by 0.14 to 0.37 eV, or 14 to 27% of the species' change to the vacuum level. A line also depends on its structure: bonds 0.02 Å shorter moved one molecule's Hf 4f by 0.22 eV.", "substrate": {"about": "Its own lines are of a hole in a supercell of 108 atoms of the bulk crystal, at the slab's calculated lattice. The scales' crystals have lattices of their own, so even a pure metal's line can differ a little from the one that sets its scale.", "binding_energy_eV": {"Ti 2p3/2": {"r²SCAN": 453.35, "RPBE": 453.39, "PBEsol": 453.36}, "Si 2p3/2": {"r²SCAN": 98.97, "RPBE": 99.08, "PBEsol": 99.16}}, "clean_face's_work_function_eV": {"r²SCAN": 3.76, "RPBE": 3.66, "PBEsol": 3.84}, "work_function_with_the_species_in_r²SCAN_eV": 3.69}, "lines": [{"line": "Ti 2p3/2", "atom": "Ti1", "which_is": "surface Ti bonded to 2 H and 8 Si", "atoms_like_it_with_itself": 1, "bond_lengths_ang": {"H": [2.03, 2.04], "Si": "2.53 to 2.86"}, "height_over_the_clean_face's_outermost_heavy_atom_ang": 0.0, "binding_energy_eV": {"r²SCAN": 453.72, "RPBE": 453.74, "PBEsol": 453.71}, "shifts": [{"from": "the substrate's own line", "eV": {"r²SCAN": 0.37, "RPBE": 0.35, "PBEsol": 0.35}, "initial-state_part_in_r²SCAN_eV": 0.67, "final-state_part_in_r²SCAN_eV": -0.3}], "in_r²SCAN": {"bader_charge_without_and_with_the_hole_e": [1.23, 0.83], "correction_for_the_hole's_images_already_included_eV": 0.0}}], "agreement_of_the_functionals": {"shifts_whose_sign_they_agree_on": 1, "shifts_whose_sign_they_disagree_on": 0, "their_mean_span": "0.02 eV, or 5% of the shifts' mean size"}, "clean_face's_top_atoms'_binding_energies_in_r²SCAN_eV": ["Ti bonded to 8 Si, 0.1 Å deep: 453.74", "Ti bonded to 10 Si, 2.2 Å deep: 453.35", "Ti bonded to 10 Si, 2.1 Å deep: 453.68"], "structure": {"about": "In Å, with z along the outward normal. The atoms with lines are numbered, and the rest of the species and the slab's nearest atoms follow.", "cell_ang": [[12.547, 0.0, 0.0], [-1.763, 12.492, 0.0], [0.0, 0.0, 19.0]], "atoms": ["Ti1 0.00 0.00 0.00", "H -0.43 -0.25 1.97", "H 0.31 0.02 2.02", "Si 0.41 -1.31 -2.13", "Si -0.54 1.31 -2.16", "Si -0.89 2.44 -0.05", "Si -1.90 -1.94 0.02", "Si 2.66 -0.71 -0.04", "Si -2.78 0.46 0.02", "Si 0.84 -2.70 0.04", "Si 1.63 2.35 -0.04", "Ti 2.16 0.82 -2.08", "Ti -2.32 -0.73 -2.18"]}, "run_times": ["the ground state of a slab in VASP, in PBEsol and then RPBE and then r²SCAN (98 atoms): 2,190 s on 16 vCPUs (AMD EPYC).", "a core hole of a slab in VASP, in PBEsol and then RPBE and then r²SCAN (98 atoms): 4,114 s on 16 vCPUs (AMD EPYC)."]}